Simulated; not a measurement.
{"material": "Re₃B on SiGe(110)", "family": "metallic compounds on silicon and germanium", "design": {"semiconductor": "SiGe", "face": "(110)", "contact": "Re3B"}, "name": "Re₃B on SiGe(110)", "semiconductor": "SiGe", "semiconductor_face": "(110)", "contact": "Re3B", "contact_structure": "relaxed from COD 1511311", "contact_space_group": "Cmcm", "spin": "none, so any magnetic order is left out", "terminating_element": null, "segregated_element": null, "method": "Periodic cells of alternating semiconductor and contact, each with two interfaces and its own orientation of the contact, which takes the strain. The learned potential PET-MAD chose each cell's endings and arrangement. Our DFT code then relaxed all but the semiconductor's middle in r²SCAN (PAW, 480 eV). A barrier joins r²SCAN's Fermi level to the bulk's HSE06 band edges through the electrostatic potential in that middle, with spin–orbit coupling in the valence edge. It and the interface energy are means of the cell's two interfaces. The interface energy is against the bulk semiconductor and the strained contact, whose strain energy is the learned potential's, at the chemical potentials given, which are in the middle of any range that is left free, and against the pure element for any added atoms. That with no reservoir has each cell at the potentials that favour it least, of those that the two crystals allow. A relaxation has settled once its forces are under 0.12 eV/Å and the next step promises under 0.03 eV, or once they are under 0.35 eV/Å and two steps have gained under 0.03 eV.", "check_against_measurements": {"summary": "This method failed its comparison with measurements on such contacts. Against published barriers of 12 compound contacts on Si and Ge, half of them sputtered nitrides and most with one reading, it was 0.30 eV off (root mean square). The difference between two contacts was 0.36 eV off, which is worse than the 0.26 eV of predicting none, and had the right sign in only 7 of 18 pairs that differ by 0.2 eV or more. Three of the nitrides, including the worst miss, had an amorphous layer at the interface, which the calculation lacks, but it fails without them too. SiGe and interface energies are unchecked. So these values are this method's, and aren't known to be a real contact's.", "properties": {}}, "notes": ["every interface is clean and at 0 K; the search lets the outer 3 to 4 Å of each crystal mix, which for a reactive metal can take up most or all of the contact, as that may be only 11 Å thick", "the search is short and can miss the lowest arrangement, and the barriers have no image lowering or band bending", "the k-mesh is shifted to leave out the zone's centre, so states at a band's very edge aren't sampled; a negative barrier means that the Fermi level lies in the band, and its size is rough", "VASP supplied the band edges' small steps from the k-mesh to the true extrema, and the spin–orbit shift", "SiGe is an ordered crystal, which stands for the alloy with equal parts"], "electron_barrier_eV": 0.6, "hole_barrier_eV": 0.43, "hse06_band_gap_eV": 1.03, "interface_energy_J_per_m2": 1.39, "interface_energy_with_no_reservoir_J_per_m2": 1.41, "values_are": "means over the cells", "cells_without_a_result": 0, "barrier_standard_error_eV": 0.14, "barrier_standard_error_is": "from these cells' scatter", "chemical_potentials_against_the_elements_eV": {"Si": 0.01, "Ge": 0.01, "Re": -0.15, "B": -0.47}, "cells": [{"contact_face": "(010)", "contact_strains_percent": [3.8, -0.7], "area_angstrom2": 87.0, "formula": "B25Ge56Re72Si57", "electron_barrier_eV": 0.47, "hole_barrier_eV": 0.57, "interface_energy_J_per_m2": 1.25, "k_mesh": [4, 2, 1], "largest_force_eV_per_angstrom": 0.1, "relaxation_settled": true, "thickest_mixed_layer_angstrom": 0.0, "contact_atoms": 97, "contact_atoms_over_3.6_angstrom_from_the_semiconductors": 56, "structure_from_the_learned_potential": {"lattice_angstrom": [[-7.841, 0.0, 0.0], [-3.921, -11.089, 0.0], [3.742, 2.768, 41.395]], "species": ["Re", "Re", "Re", "Re", "Re", "Re", "Re", "Re", "Re", "Re", "Re", "Re", "B", "B", "B", "B", "B", "B", "B", "B", "Re", "Re", "Re", "Re", "Re", "Re", "Re", "Re", "Re", "Re", "Re", "Re", "B", "Si", "Ge", "Si", "Ge", "Si", "Si", "Ge", "Ge", "Ge", "Ge", "Si", "Si", "Ge", "Si", "Ge", "Si", "Si", "Si", "Ge", "Si", "Si", "Ge", "Ge", "Ge", "Si", "Si", "Si", "Si", "Ge", "Ge", "Ge", "Ge", "Si", "Si", "Si", "Si", "Ge", "Ge", "Ge", "Ge", "Si", "Si", "Si", "Si", "Ge", "Ge", "Ge", "Ge", "Si", "Si", "Si", "Si", "Ge", "Ge", "Ge", "Ge", "Si", "Si", "Si", "Si", "Ge", "Ge", "Ge", "Ge", "Si", "Si", "Si", "Si", "Ge", "Ge", "Ge", "Ge", "Si", "Si", "Si", "Si", "Ge", "Ge", "Ge", "Ge", "Ge", "Si", "Ge", "Ge", "Si", "Ge", "Si", "Si", "Ge", "Si", "Si", "Ge", "Si", "Si", "Ge", "Ge", "Si", "Ge", "Si", "Ge", "Ge", "Si", "Ge", "Si", "Ge", "Ge", "Si", "Si", "Si", "Ge", "Ge", "Si", "Si", "Re", "Re", "Re", "Re", "Re", "Re", "Re", "Re", "Re", "Re", "Re", "Re", "B", "B", "B", "B", "B", "B", "B", "B", "Re", "Re", "Re", "Re", "Re", "Re", "Re", "Re", "Re", "Re", "Re", "Re", "Re", "Re", "Re", "Re", "Re", "Re", "Re", "Re", "Re", "Re", "Re", "Re", "B", "B", "B", "B", "B", "B", "B", "B", "Re", "Re", "Re", "Re", "Re", "Re", "Re", "Re", "Re", "Re", "Re", "Re"], "cartesian_positions_angstrom": [[-6.797, -10.432, -16.662], [-8.75, -4.879, -16.629], [-7.767, -7.604, -16.634], [-1.898, -2.122, -16.638], [-4.545, -1.594, -16.221], [-4.132, -10.949, -16.208], [-9.445, -9.887, -16.19], [-2.58, -7.145, -16.14], [-3.538, -4.381, -16.14], [-5.14, -8.17, -16.151], [-6.133, -5.367, -16.111], [-7.105, -2.623, -16.114], [-6.277, -0.709, -15.226], [-5.272, -3.437, -15.195], [-4.352, -6.296, -15.178], [-3.37, -9.035, -15.179], [-7.324, -9.04, -15.045], [-1.495, -3.545, -14.972], [-8.362, -6.272, -14.96], [-2.433, -0.75, -14.965], [-5.505, -9.944, -14.148], [-8.126, -10.948, -14.107], [-0.668, -1.631, -14.087], [-6.566, -7.15, -14.014], [-3.245, -2.604, -14.023], [-9.101, -8.174, -13.951], [-7.561, -4.38, -13.926], [-2.257, -5.4, -13.873], [-4.901, -4.873, -13.629], [-10.761, -10.453, -13.602], [-5.866, -2.088, -13.52], [-3.963, -7.739, -13.465], [-7.299, -9.159, -13.236], [-1.55, -3.375, -12.412], [-8.245, -6.303, -12.242], [-5.696, -8.62, -12.02], [-4.091, -1.21, -11.968], [-6.181, -3.81, -11.892], [-10.21, -8.835, -11.89], [-7.546, -0.984, -11.841], [-3.631, -5.968, -11.787], [-1.832, -3.962, -9.926], [-5.866, -9.715, -9.872], [-3.916, -0.036, -9.889], [-7.955, -5.649, -9.856], [-9.794, -9.716, -9.729], [-7.821, -0.014, -9.716], [-5.971, -4.307, -9.624], [-3.804, -5.328, -9.587], [-5.874, -8.31, -7.909], [-1.926, -2.735, -7.878], [-3.915, -1.392, -7.896], [-5.913, -2.746, -7.827], [-9.794, -8.352, -7.792], [-7.869, -6.974, -7.864], [-3.879, -6.949, -7.832], [-7.846, -1.359, -7.766], [-7.84, -5.549, -5.906], [-3.917, -5.546, -5.879], [-3.907, -0.017, -5.906], [-0.009, 0.034, -5.842], [-9.787, -9.726, -5.849], [-5.887, -9.676, -5.909], [-5.877, -4.157, -5.881], [-1.956, -4.151, -5.912], [-5.881, -2.772, -3.921], [-1.96, -2.772, -3.921], [-5.881, -8.317, -3.921], [-9.802, -8.317, -3.921], [-7.841, -6.931, -3.921], [-3.921, -6.931, -3.921], [-3.921, -1.386, -3.921], [-7.841, -1.386, -3.921], [-3.921, 0.0, -1.96], [0.0, 0.0, -1.96], [-3.921, -5.545, -1.96], [-7.841, -5.545, -1.96], [-5.881, -4.158, -1.96], [-1.96, -4.158, -1.96], [-5.881, -9.703, -1.96], [-9.802, -9.703, -1.96], [-5.881, -8.317, 0.0], [-9.802, -8.317, 0.0], [-1.96, -2.772, 0.0], [-5.881, -2.772, 0.0], [-3.921, -1.386, 0.0], [-7.841, -1.386, 0.0], [-3.921, -6.931, 0.0], [-7.841, -6.931, 0.0], [-3.921, -5.545, 1.96], [-7.841, -5.545, 1.96], [0.0, 0.0, 1.96], [-3.921, 0.0, 1.96], [-5.881, -9.703, 1.96], [-9.802, -9.703, 1.96], [-1.96, -4.158, 1.96], [-5.881, -4.158, 1.96], [-1.96, -2.772, 3.921], [-5.881, -2.772, 3.921], [-9.802, -8.317, 3.921], [-5.881, -8.317, 3.921], [-3.921, -6.931, 3.921], [-7.841, -6.931, 3.921], [-7.841, -1.386, 3.921], [-3.921, -1.386, 3.921], [-0.015, 0.007, 5.885], [-3.914, 0.008, 5.872], [-7.847, -5.562, 5.903], [-3.92, -5.547, 5.883], [-1.955, -4.161, 5.899], [-5.89, -4.173, 5.864], [-9.803, -9.71, 5.876], [-5.884, -9.684, 5.902], [-3.919, -1.409, 7.806], [-5.899, -2.748, 7.782], [-3.914, -6.938, 7.842], [-7.859, -1.368, 7.856], [-9.801, -8.332, 7.837], [-7.85, -6.93, 7.896], [-5.887, -8.318, 7.894], [-1.962, -2.793, 7.885], [-5.888, -4.166, 9.69], [-3.935, -0.042, 9.762], [-3.952, -5.531, 9.786], [-9.777, -9.721, 9.798], [-7.841, 0.002, 9.845], [-7.836, -5.503, 9.856], [-5.928, -9.759, 9.844], [-1.974, -4.144, 9.898], [-9.741, -8.105, 11.562], [-4.065, -7.082, 11.593], [-5.823, -2.842, 11.639], [-3.924, -1.399, 11.713], [-7.752, -1.442, 11.762], [-6.045, -8.43, 11.839], [-7.769, -6.742, 11.899], [-1.942, -2.772, 11.909], [-9.588, -8.683, 13.781], [-5.66, -3.769, 13.8], [-4.31, -6.567, 13.858], [-4.462, -0.539, 13.861], [-7.536, -0.34, 13.884], [-2.198, -4.029, 13.943], [-6.356, -9.042, 14.241], [-7.545, -6.13, 14.382], [-1.771, -0.992, 14.54], [-9.936, -10.466, 15.46], [-4.016, -4.839, 15.487], [-5.043, -2.118, 15.59], [-3.056, -7.647, 15.611], [-8.229, -8.144, 15.883], [-5.699, -7.12, 15.887], [-7.278, -10.92, 15.963], [-4.705, -9.938, 15.987], [-9.238, -5.364, 16.013], [-6.666, -4.384, 16.041], [-7.631, -1.585, 16.1], [-2.4, -2.654, 16.129], [-8.41, -3.486, 16.928], [-6.472, -9.022, 16.935], [-7.481, -6.29, 16.95], [-1.598, -0.72, 16.982], [-5.524, -0.723, 17.171], [-3.504, -6.228, 17.162], [-10.442, -9.081, 17.174], [-4.496, -3.482, 17.2], [-5.317, -5.392, 18.097], [-4.36, -8.152, 18.089], [-9.597, -7.162, 18.099], [-8.647, -9.913, 18.114], [-11.196, -10.951, 18.147], [-3.75, -1.567, 18.156], [-6.285, -2.632, 18.178], [-2.769, -4.393, 18.193], [-5.994, -10.397, 18.597], [-7.962, -4.895, 18.6], [-6.979, -7.659, 18.593], [-1.102, -2.115, 18.628], [-10.406, -9.028, 20.055], [-3.552, -6.274, 20.066], [-5.504, -0.718, 20.085], [-4.531, -3.494, 20.09], [-8.733, -6.764, 20.602], [-1.864, -3.993, 20.624], [-7.748, -9.534, 20.594], [-2.841, -1.214, 20.619], [-6.209, -5.774, 20.597], [-7.19, -3.006, 20.63], [-5.221, -8.541, 20.604], [-0.325, -0.225, 20.612], [-6.975, -7.65, 21.625], [-7.953, -4.88, 21.648], [-6.002, -10.43, 21.64], [-1.091, -2.107, 21.66], [-3.041, -7.645, 21.713], [-4.032, -4.879, 21.729], [-9.907, -10.421, 21.718], [-5.007, -2.103, 21.746], [-9.142, -8.548, 22.738], [-2.278, -5.764, 22.761], [-4.242, -0.223, 22.77], [-3.252, -2.991, 22.765], [-3.82, -9.533, 22.74], [-4.797, -6.753, 22.747], [-6.77, -1.217, 22.764], [-5.784, -3.987, 22.772], [-7.46, -6.255, 23.287], [-8.439, -3.484, 23.316], [-6.481, -9.032, 23.278], [-1.586, -0.724, 23.304]]}, "structure_relaxed_in_r2scan": {"lattice_angstrom": [[-7.841, 0.0, 0.0], [-3.921, -11.089, 0.0], [3.755, 2.772, 41.36]], "species": ["Re", "Re", "Re", "Re", "Re", "Re", "Re", "Re", "Re", "Re", "Re", "Re", "B", "B", "B", "B", "B", "B", "B", "B", "Re", "Re", "Re", "Re", "Re", "Re", "Re", "Re", "Re", "Re", "Re", "Re", "B", "Si", "Ge", "Si", "Ge", "Si", "Si", "Ge", "Ge", "Ge", "Ge", "Si", "Si", "Ge", "Si", "Ge", "Si", "Si", "Si", "Ge", "Si", "Si", "Ge", "Ge", "Ge", "Si", "Si", "Si", "Si", "Ge", "Ge", "Ge", "Ge", "Si", "Si", "Si", "Si", "Ge", "Ge", "Ge", "Ge", "Si", "Si", "Si", "Si", "Ge", "Ge", "Ge", "Ge", "Si", "Si", "Si", "Si", "Ge", "Ge", "Ge", "Ge", "Si", "Si", "Si", "Si", "Ge", "Ge", "Ge", "Ge", "Si", "Si", "Si", "Si", "Ge", "Ge", "Ge", "Ge", "Si", "Si", "Si", "Si", "Ge", "Ge", "Ge", "Ge", "Ge", "Si", "Ge", "Ge", "Si", "Ge", "Si", "Si", "Ge", "Si", "Si", "Ge", "Si", "Si", "Ge", "Ge", "Si", "Ge", "Si", "Ge", "Ge", "Si", "Ge", "Si", "Ge", "Ge", "Si", "Si", "Si", "Ge", "Ge", "Si", "Si", "Re", "Re", "Re", "Re", "Re", "Re", "Re", "Re", "Re", "Re", "Re", "Re", "B", "B", "B", "B", "B", "B", "B", "B", "Re", "Re", "Re", "Re", "Re", "Re", "Re", "Re", "Re", "Re", "Re", "Re", "Re", "Re", "Re", "Re", "Re", "Re", "Re", "Re", "Re", "Re", "Re", "Re", "B", "B", "B", "B", "B", "B", "B", "B", "Re", "Re", "Re", "Re", "Re", "Re", "Re", "Re", "Re", "Re", "Re", "Re"], "cartesian_positions_angstrom": [[-6.814, -10.434, -16.664], [-8.769, -4.885, -16.644], [-7.789, -7.611, -16.644], [-1.925, -2.123, -16.629], [-4.569, -1.59, -16.199], [-4.171, -10.974, -16.206], [-9.479, -9.872, -16.177], [-2.586, -7.141, -16.109], [-3.562, -4.401, -16.134], [-5.148, -8.172, -16.158], [-6.158, -5.382, -16.09], [-7.14, -2.641, -16.087], [-6.283, -0.704, -15.2], [-5.298, -3.445, -15.203], [-4.386, -6.305, -15.158], [-3.392, -9.029, -15.175], [-7.381, -9.05, -15.045], [-1.501, -3.552, -14.983], [-8.352, -6.266, -14.966], [-2.447, -0.731, -14.951], [-5.525, -9.904, -14.166], [-8.144, -10.954, -14.086], [-0.657, -1.614, -14.101], [-6.595, -7.171, -14.013], [-3.232, -2.6, -14.03], [-9.114, -8.157, -13.937], [-7.58, -4.388, -13.882], [-2.248, -5.39, -13.864], [-4.901, -4.862, -13.642], [-10.817, -10.455, -13.607], [-5.876, -2.109, -13.52], [-3.951, -7.708, -13.476], [-7.3, -9.183, -13.185], [-1.545, -3.323, -12.409], [-8.252, -6.346, -12.215], [-5.689, -8.579, -12.047], [-4.054, -1.248, -12.003], [-6.167, -3.812, -11.89], [-10.223, -8.855, -11.913], [-7.504, -1.023, -11.846], [-3.661, -5.954, -11.791], [-1.823, -3.946, -9.923], [-5.862, -9.704, -9.904], [-3.908, -0.05, -9.914], [-7.951, -5.644, -9.83], [-9.789, -9.717, -9.751], [-7.812, -0.019, -9.726], [-5.967, -4.294, -9.615], [-3.796, -5.327, -9.577], [-5.871, -8.32, -7.911], [-1.922, -2.724, -7.864], [-3.911, -1.382, -7.895], [-5.911, -2.734, -7.817], [-9.786, -8.365, -7.79], [-7.866, -6.983, -7.854], [-3.873, -6.957, -7.829], [-7.846, -1.346, -7.76], [-7.835, -5.549, -5.906], [-3.912, -5.552, -5.879], [-3.905, -0.014, -5.902], [-0.002, 0.034, -5.836], [-9.787, -9.728, -5.844], [-5.882, -9.679, -5.907], [-5.872, -4.156, -5.882], [-1.955, -4.155, -5.913], [-5.881, -2.772, -3.921], [-1.96, -2.772, -3.921], [-5.881, -8.317, -3.921], [-9.802, -8.317, -3.921], [-7.841, -6.931, -3.921], [-3.921, -6.931, -3.921], [-3.921, -1.386, -3.921], [-7.841, -1.386, -3.921], [-3.921, 0.0, -1.96], [0.0, 0.0, -1.96], [-3.921, -5.545, -1.96], [-7.841, -5.545, -1.96], [-5.881, -4.158, -1.96], [-1.96, -4.158, -1.96], [-5.881, -9.703, -1.96], [-9.802, -9.703, -1.96], [-5.881, -8.317, 0.0], [-9.802, -8.317, 0.0], [-1.96, -2.772, 0.0], [-5.881, -2.772, 0.0], [-3.921, -1.386, 0.0], [-7.841, -1.386, 0.0], [-3.921, -6.931, 0.0], [-7.841, -6.931, 0.0], [-3.921, -5.545, 1.96], [-7.841, -5.545, 1.96], [0.0, 0.0, 1.96], [-3.921, 0.0, 1.96], [-5.881, -9.703, 1.96], [-9.802, -9.703, 1.96], [-1.96, -4.158, 1.96], [-5.881, -4.158, 1.96], [-1.96, -2.772, 3.921], [-5.881, -2.772, 3.921], [-9.802, -8.317, 3.921], [-5.881, -8.317, 3.921], [-3.921, -6.931, 3.921], [-7.841, -6.931, 3.921], [-7.841, -1.386, 3.921], [-3.921, -1.386, 3.921], [-0.011, 0.004, 5.884], [-3.912, 0.005, 5.871], [-7.844, -5.565, 5.904], [-3.92, -5.551, 5.883], [-1.954, -4.164, 5.896], [-5.89, -4.172, 5.864], [-9.802, -9.711, 5.873], [-5.883, -9.686, 5.899], [-3.919, -1.41, 7.8], [-5.892, -2.748, 7.781], [-3.911, -6.945, 7.839], [-7.854, -1.371, 7.854], [-9.798, -8.34, 7.836], [-7.848, -6.939, 7.895], [-5.882, -8.325, 7.893], [-1.96, -2.79, 7.875], [-5.879, -4.16, 9.685], [-3.925, -0.054, 9.757], [-3.949, -5.531, 9.77], [-9.771, -9.729, 9.794], [-7.836, -0.012, 9.847], [-7.823, -5.498, 9.836], [-5.921, -9.768, 9.84], [-1.968, -4.147, 9.88], [-9.724, -8.101, 11.55], [-4.056, -7.069, 11.589], [-5.826, -2.848, 11.642], [-3.927, -1.4, 11.725], [-7.744, -1.422, 11.797], [-6.042, -8.421, 11.818], [-7.756, -6.716, 11.901], [-1.939, -2.79, 11.902], [-9.609, -8.681, 13.779], [-5.622, -3.78, 13.809], [-4.287, -6.567, 13.861], [-4.454, -0.545, 13.892], [-7.567, -0.284, 13.921], [-2.178, -4.029, 13.986], [-6.356, -9.073, 14.231], [-7.526, -6.09, 14.398], [-1.78, -0.989, 14.544], [-9.925, -10.443, 15.456], [-4.014, -4.852, 15.483], [-5.084, -2.111, 15.589], [-3.039, -7.632, 15.622], [-8.213, -8.126, 15.871], [-5.692, -7.122, 15.866], [-7.29, -10.906, 15.985], [-4.725, -9.928, 16.024], [-9.218, -5.355, 16.03], [-6.648, -4.368, 16.061], [-7.638, -1.545, 16.12], [-2.403, -2.648, 16.13], [-8.415, -3.469, 16.928], [-6.475, -9.009, 16.955], [-7.474, -6.293, 16.97], [-1.614, -0.71, 16.99], [-5.522, -0.707, 17.172], [-3.508, -6.222, 17.165], [-10.428, -9.073, 17.16], [-4.496, -3.48, 17.18], [-5.33, -5.403, 18.082], [-4.353, -8.158, 18.084], [-9.606, -7.168, 18.112], [-8.635, -9.902, 18.109], [-11.186, -10.948, 18.16], [-3.754, -1.549, 18.155], [-6.292, -2.638, 18.192], [-2.768, -4.383, 18.185], [-5.991, -10.391, 18.614], [-7.966, -4.883, 18.605], [-6.98, -7.653, 18.626], [-1.086, -2.103, 18.636], [-10.412, -9.006, 20.062], [-3.552, -6.256, 20.067], [-5.502, -0.707, 20.088], [-4.532, -3.495, 20.092], [-8.748, -6.759, 20.595], [-1.857, -3.994, 20.608], [-7.76, -9.538, 20.583], [-2.849, -1.197, 20.593], [-6.212, -5.777, 20.575], [-7.189, -2.998, 20.609], [-5.229, -8.526, 20.594], [-0.324, -0.197, 20.605], [-6.989, -7.648, 21.607], [-7.941, -4.865, 21.632], [-6.012, -10.423, 21.614], [-1.1, -2.095, 21.631], [-3.054, -7.635, 21.718], [-4.059, -4.877, 21.732], [-9.914, -10.414, 21.72], [-5.02, -2.105, 21.739], [-9.147, -8.549, 22.73], [-2.285, -5.738, 22.736], [-4.248, -0.228, 22.759], [-3.257, -2.983, 22.745], [-3.83, -9.534, 22.731], [-4.809, -6.744, 22.74], [-6.788, -1.223, 22.748], [-5.801, -3.986, 22.762], [-7.464, -6.253, 23.263], [-8.447, -3.464, 23.289], [-6.498, -9.038, 23.254], [-1.596, -0.718, 23.288]]}}, {"contact_face": "(001)", "contact_strains_percent": [2.4, -1.9], "area_angstrom2": 108.7, "formula": "B32Ge65Re96Si68", "electron_barrier_eV": 0.74, "hole_barrier_eV": 0.29, "interface_energy_J_per_m2": 1.53, "k_mesh": [4, 2, 1], "largest_force_eV_per_angstrom": 0.089, "relaxation_settled": true, "thickest_mixed_layer_angstrom": 0.0, "contact_atoms": 128, "contact_atoms_over_3.6_angstrom_from_the_semiconductors": 80, "structure_from_the_learned_potential": {"lattice_angstrom": [[-7.841, 5.545, 0.0], [-3.921, -11.089, 0.0], [-0.801, 3.733, 40.669]], "species": ["Re", "Re", "Re", "Re", "Re", "Re", "Re", "Re", "B", "B", "B", "B", "B", "B", "B", "Re", "B", "Re", "Re", "Re", "Re", "Re", "Re", "Re", "Re", "Re", "Re", "Re", "Re", "Re", "Re", "Re", "Si", "Si", "Si", "Ge", "Ge", "Ge", "Si", "Si", "Si", "Ge", "Ge", "Ge", "Ge", "Si", "Si", "Si", "Ge", "Ge", "Ge", "Si", "Si", "Si", "Ge", "Si", "Ge", "Ge", "Si", "Si", "Si", "Ge", "Ge", "Si", "Si", "Si", "Si", "Si", "Ge", "Ge", "Ge", "Ge", "Ge", "Si", "Si", "Si", "Si", "Si", "Ge", "Ge", "Ge", "Ge", "Ge", "Si", "Si", "Si", "Si", "Si", "Ge", "Ge", "Ge", "Ge", "Ge", "Si", "Si", "Si", "Si", "Si", "Ge", "Ge", "Ge", "Ge", "Ge", "Si", "Si", "Si", "Si", "Si", "Ge", "Ge", "Ge", "Ge", "Ge", "Si", "Si", "Si", "Si", "Si", "Ge", "Ge", "Ge", "Ge", "Ge", "Si", "Si", "Si", "Si", "Si", "Ge", "Ge", "Ge", "Ge", "Ge", "Ge", "Si", "Ge", "Si", "Ge", "Si", "Ge", "Si", "Ge", "Si", "Ge", "Ge", "Si", "Si", "Si", "Ge", "Si", "Si", "Ge", "Ge", "Ge", "Ge", "Si", "Si", "Ge", "Si", "Ge", "Ge", "Si", "Si", "Si", "Si", "Re", "Re", "Re", "Re", "Re", "Re", "Re", "Re", "Re", "Re", "Re", "Re", "Re", "Re", "B", "B", "Re", "Re", "B", "B", "B", "B", "B", "B", "Re", "Re", "Re", "Re", "Re", "Re", "Re", "Re", "Re", "Re", "Re", "Re", "Re", "Re", "Re", "Re", "B", "B", "B", "B", "B", "B", "B", "B", "Re", "Re", "Re", "Re", "Re", "Re", "Re", "Re", "Re", "Re", "Re", "Re", "Re", "Re", "Re", "Re", "Re", "Re", "Re", "Re", "Re", "Re", "Re", "Re", "B", "B", "B", "B", "B", "B", "B", "B", "Re", "Re", "Re", "Re", "Re", "Re", "Re", "Re", "Re", "Re", "Re", "Re", "Re", "Re", "Re", "Re"], "cartesian_positions_angstrom": [[-4.42, -7.873, -16.209], [-1.45, 0.441, -16.197], [-5.393, 3.202, -16.189], [-6.387, 0.436, -16.191], [-8.318, -5.144, -16.194], [-7.341, -2.359, -16.19], [-2.437, -2.335, -16.164], [-3.431, -5.122, -16.176], [-3.024, -0.59, -14.933], [-8.861, -3.418, -14.946], [-5.943, -8.923, -14.876], [-3.935, -3.402, -14.86], [-6.929, 2.127, -14.834], [-7.808, -0.668, -14.83], [-9.881, -6.171, -14.828], [-9.921, -1.518, -14.832], [-4.896, -6.195, -14.729], [-8.025, 4.065, -14.765], [-8.965, 1.287, -14.782], [-10.947, -4.271, -14.764], [-6.027, -4.307, -14.747], [-6.986, -7.026, -14.726], [-5.078, -1.508, -14.733], [-4.15, 1.347, -14.695], [-8.442, -5.077, -13.586], [-1.703, 0.506, -13.551], [-5.589, 3.271, -13.506], [-4.39, -7.918, -13.503], [-3.445, -5.045, -13.474], [-2.675, -2.22, -13.468], [-7.521, -2.424, -13.467], [-6.441, 0.439, -13.453], [-8.942, -0.347, -12.845], [-9.871, -3.249, -12.634], [-5.037, -3.26, -12.662], [-4.005, -0.224, -12.399], [-8.133, 4.24, -12.178], [-7.716, -7.02, -11.963], [-1.506, -3.624, -11.913], [-5.994, -8.736, -11.863], [-6.758, 2.102, -11.677], [-3.971, -6.576, -11.55], [-7.025, -1.118, -11.416], [-9.814, -4.128, -10.168], [-5.793, -3.988, -10.105], [-7.761, -5.455, -10.071], [-7.853, 5.513, -9.994], [-4.0, 0.1, -9.904], [-1.959, 1.356, -9.72], [-1.927, -4.272, -9.642], [-5.944, 1.447, -9.542], [-3.971, -5.483, -9.525], [-7.791, -0.052, -9.453], [-9.826, -2.898, -7.976], [-7.792, -6.802, -7.964], [-5.855, -2.849, -7.932], [-3.951, -1.374, -7.956], [-7.832, 4.235, -7.906], [-1.943, -2.71, -7.854], [-5.909, -8.302, -7.817], [-5.847, 2.926, -7.75], [-3.907, -7.013, -7.731], [-7.849, -1.558, -7.691], [-3.937, -0.024, -5.925], [-7.821, -5.534, -5.911], [-0.019, 0.018, -5.896], [-3.893, -5.548, -5.85], [-7.841, -0.006, -5.865], [-5.847, -4.163, -5.902], [-5.87, 1.403, -5.878], [-1.947, -4.134, -5.893], [-1.994, 1.387, -5.873], [-9.806, -4.168, -5.913], [-5.881, -8.317, -3.921], [-5.881, -2.772, -3.921], [-9.802, -2.772, -3.921], [-1.96, -2.772, -3.921], [-5.881, 2.772, -3.921], [-3.921, -1.386, -3.921], [-7.841, -6.931, -3.921], [-7.841, 4.158, -3.921], [-3.921, -6.931, -3.921], [-7.841, -1.386, -3.921], [-3.921, -5.545, -1.96], [-3.921, 0.0, -1.96], [-7.841, 0.0, -1.96], [-11.762, -5.545, -1.96], [-7.841, -5.545, -1.96], [-1.96, 1.386, -1.96], [-5.881, -4.158, -1.96], [-9.802, -4.158, -1.96], [-1.96, -4.158, -1.96], [-5.881, 1.386, -1.96], [-1.96, -2.772, 0.0], [-5.881, -8.317, 0.0], [-5.881, 2.772, 0.0], [-9.802, -2.772, 0.0], [-5.881, -2.772, 0.0], [-3.921, -6.931, 0.0], [-3.921, -1.386, 0.0], [-7.841, -1.386, 0.0], [-7.841, 4.158, 0.0], [-7.841, -6.931, 0.0], [-11.762, -5.545, 1.96], [-3.921, -5.545, 1.96], [-7.841, -5.545, 1.96], [-7.841, 0.0, 1.96], [-3.921, 0.0, 1.96], [-1.96, -4.158, 1.96], [-1.96, 1.386, 1.96], [-5.881, 1.386, 1.96], [-9.802, -4.158, 1.96], [-5.881, -4.158, 1.96], [-9.802, -2.772, 3.921], [-1.96, -2.772, 3.921], [-5.881, -2.772, 3.921], [-5.881, 2.772, 3.921], [-5.881, -8.317, 3.921], [-7.841, 4.158, 3.921], [-3.921, -6.931, 3.921], [-7.841, -6.931, 3.921], [-7.841, -1.386, 3.921], [-3.921, -1.386, 3.921], [-7.875, -0.044, 5.935], [0.018, 0.034, 5.861], [-3.933, 0.012, 5.907], [-7.832, -5.532, 5.855], [-3.918, -5.57, 5.887], [-9.779, -4.131, 5.931], [-1.971, -4.163, 5.853], [-5.86, -4.144, 5.881], [-5.923, 1.357, 5.871], [-1.96, 1.388, 5.91], [-7.861, -7.04, 7.702], [-1.964, -2.65, 7.71], [-3.906, -7.022, 7.804], [-5.866, -2.697, 7.816], [-7.829, 4.216, 7.819], [-5.925, 2.751, 7.812], [-7.878, -1.414, 7.965], [-5.882, -8.366, 7.928], [-3.913, -1.286, 7.951], [-9.803, -2.874, 8.024], [-1.96, -4.162, 9.48], [-5.936, -4.284, 9.556], [-7.909, -5.634, 9.575], [-3.884, -5.587, 9.675], [-7.831, 0.086, 9.878], [-5.864, 1.469, 9.826], [-0.05, -0.028, 9.844], [-3.887, 0.112, 9.99], [-5.839, -9.605, 10.046], [-9.814, -4.251, 10.093], [-2.767, -6.624, 11.536], [-7.503, -6.68, 11.638], [-2.068, -3.423, 11.678], [-6.52, -3.656, 11.741], [-7.922, 4.194, 11.85], [-6.147, 2.5, 12.023], [-7.76, -0.345, 12.295], [-3.892, -0.639, 12.34], [-5.748, -8.49, 12.346], [-4.272, -3.106, 12.556], [-5.063, -5.79, 12.573], [-9.981, -4.135, 12.777], [-2.715, -4.901, 13.528], [-3.678, -7.756, 13.576], [-7.534, -4.937, 13.574], [-6.456, -2.115, 13.587], [-4.464, -10.502, 13.613], [-1.785, -2.034, 13.623], [-8.482, -7.729, 13.643], [-5.651, 0.654, 13.667], [-9.878, -5.804, 14.814], [-8.943, -2.946, 14.849], [-6.027, -8.542, 14.866], [-3.089, -0.171, 14.891], [-8.041, -0.178, 14.872], [-7.039, 2.585, 14.898], [-9.124, 1.753, 14.871], [-10.094, -1.063, 14.899], [-5.056, -5.738, 14.976], [-4.084, -2.984, 14.99], [-4.179, 1.71, 14.954], [-6.168, -3.826, 14.969], [-8.082, 4.482, 14.976], [-7.104, -6.601, 14.994], [-11.014, -3.858, 14.994], [-5.143, -1.06, 15.019], [-3.721, -7.677, 16.292], [-6.666, -2.115, 16.293], [-2.724, -4.911, 16.301], [-4.733, -10.438, 16.288], [-5.702, 0.659, 16.304], [-7.631, -4.892, 16.305], [-1.754, -2.122, 16.322], [-8.617, -7.679, 16.338], [-4.131, -1.391, 17.212], [-5.114, -4.181, 17.237], [-8.058, 1.365, 17.179], [-6.094, -6.969, 17.209], [-9.029, -1.411, 17.177], [-3.154, 1.36, 17.205], [-9.996, -4.195, 17.144], [-7.064, 4.129, 17.174], [-8.544, 3.07, 18.536], [-9.534, 0.291, 18.533], [-4.652, 0.308, 18.555], [-10.503, -2.49, 18.511], [-5.628, -2.465, 18.555], [-11.484, -5.252, 18.51], [-6.606, -5.252, 18.552], [-7.596, -8.02, 18.557], [-6.708, -0.55, 18.583], [-7.688, -3.333, 18.576], [-2.773, -3.33, 18.591], [-8.67, -6.094, 18.585], [-3.752, -6.11, 18.587], [-5.736, 2.221, 18.597], [-4.732, -8.881, 18.58], [-1.793, -0.555, 18.589], [-4.193, -1.392, 19.919], [-5.174, -4.173, 19.924], [-8.121, 1.374, 19.911], [-6.156, -6.952, 19.91], [-9.101, -1.404, 19.907], [-3.213, 1.374, 19.913], [-10.081, -4.172, 19.898], [-7.142, 4.152, 19.916], [-1.795, -2.109, 20.888], [-2.771, -4.889, 20.879], [-5.714, 0.664, 20.891], [-3.757, -7.66, 20.883], [-6.692, -2.11, 20.877], [-4.737, -10.422, 20.89], [-7.672, -4.889, 20.881], [-8.651, -7.655, 20.891], [-5.273, -1.032, 22.259], [-6.259, -3.807, 22.247], [-9.186, 1.735, 22.256], [-7.249, -6.572, 22.28], [-10.16, -1.048, 22.242], [-4.307, 1.751, 22.285], [-11.144, -3.809, 22.249], [-8.198, 4.514, 22.238], [-7.122, 2.595, 22.211], [-8.103, -0.18, 22.205], [-3.217, -0.17, 22.215], [-9.083, -2.963, 22.196], [-4.188, -2.947, 22.206], [-10.061, -5.723, 22.208], [-5.173, -5.723, 22.2], [-6.157, -8.49, 22.205], [-1.864, -2.082, 23.583], [-2.854, -4.888, 23.58], [-5.788, 0.666, 23.62], [-3.831, -7.646, 23.586], [-6.756, -2.106, 23.596], [-4.807, -10.407, 23.591], [-7.752, -4.857, 23.619], [-8.745, -7.627, 23.627]]}, "structure_relaxed_in_r2scan": {"lattice_angstrom": [[-7.841, 5.545, 0.0], [-3.921, -11.089, 0.0], [-0.464, 3.737, 40.554]], "species": ["Re", "Re", "Re", "Re", "Re", "Re", "Re", "Re", "B", "B", "B", "B", "B", "B", "B", "Re", "B", "Re", "Re", "Re", "Re", "Re", "Re", "Re", "Re", "Re", "Re", "Re", "Re", "Re", "Re", "Re", "Si", "Si", "Si", "Ge", "Ge", "Ge", "Si", "Si", "Si", "Ge", "Ge", "Ge", "Ge", "Si", "Si", "Si", "Ge", "Ge", "Ge", "Si", "Si", "Si", "Ge", "Si", "Ge", "Ge", "Si", "Si", "Si", "Ge", "Ge", "Si", "Si", "Si", "Si", "Si", "Ge", "Ge", "Ge", "Ge", "Ge", "Si", "Si", "Si", "Si", "Si", "Ge", "Ge", "Ge", "Ge", "Ge", "Si", "Si", "Si", "Si", "Si", "Ge", "Ge", "Ge", "Ge", "Ge", "Si", "Si", "Si", "Si", "Si", "Ge", "Ge", "Ge", "Ge", "Ge", "Si", "Si", "Si", "Si", "Si", "Ge", "Ge", "Ge", "Ge", "Ge", "Si", "Si", "Si", "Si", "Si", "Ge", "Ge", "Ge", "Ge", "Ge", "Si", "Si", "Si", "Si", "Si", "Ge", "Ge", "Ge", "Ge", "Ge", "Ge", "Si", "Ge", "Si", "Ge", "Si", "Ge", "Si", "Ge", "Si", "Ge", "Ge", "Si", "Si", "Si", "Ge", "Si", "Si", "Ge", "Ge", "Ge", "Ge", "Si", "Si", "Ge", "Si", "Ge", "Ge", "Si", "Si", "Si", "Si", "Re", "Re", "Re", "Re", "Re", "Re", "Re", "Re", "Re", "Re", "Re", "Re", "Re", "Re", "B", "B", "Re", "Re", "B", "B", "B", "B", "B", "B", "Re", "Re", "Re", "Re", "Re", "Re", "Re", "Re", "Re", "Re", "Re", "Re", "Re", "Re", "Re", "Re", "B", "B", "B", "B", "B", "B", "B", "B", "Re", "Re", "Re", "Re", "Re", "Re", "Re", "Re", "Re", "Re", "Re", "Re", "Re", "Re", "Re", "Re", "Re", "Re", "Re", "Re", "Re", "Re", "Re", "Re", "B", "B", "B", "B", "B", "B", "B", "B", "Re", "Re", "Re", "Re", "Re", "Re", "Re", "Re", "Re", "Re", "Re", "Re", "Re", "Re", "Re", "Re"], "cartesian_positions_angstrom": [[-4.632, -7.9, -16.174], [-1.674, 0.441, -16.154], [-5.602, 3.156, -16.149], [-6.641, 0.422, -16.114], [-8.518, -5.168, -16.144], [-7.583, -2.343, -16.123], [-2.65, -2.385, -16.142], [-3.619, -5.143, -16.159], [-3.245, -0.633, -14.872], [-9.059, -3.442, -14.869], [-6.179, -8.951, -14.762], [-4.247, -3.4, -14.88], [-7.112, 2.129, -14.755], [-7.978, -0.678, -14.713], [-10.112, -6.185, -14.882], [-10.101, -1.538, -14.844], [-5.158, -6.196, -14.748], [-8.265, 4.032, -14.738], [-9.158, 1.242, -14.729], [-11.165, -4.266, -14.712], [-6.316, -4.299, -14.665], [-7.249, -7.058, -14.672], [-5.352, -1.501, -14.638], [-4.386, 1.25, -14.669], [-8.73, -5.139, -13.54], [-1.828, 0.421, -13.534], [-5.763, 3.334, -13.483], [-4.58, -7.909, -13.507], [-3.717, -5.083, -13.549], [-2.926, -2.32, -13.507], [-7.705, -2.42, -13.394], [-6.621, 0.46, -13.351], [-9.254, -0.375, -12.77], [-9.981, -3.224, -12.438], [-5.258, -3.371, -12.498], [-4.12, -0.259, -12.325], [-7.457, 4.91, -12.318], [-7.816, -7.14, -11.934], [-1.369, -3.332, -11.95], [-6.052, -8.766, -11.802], [-6.852, 2.254, -11.595], [-3.774, -6.688, -11.558], [-7.31, -1.072, -11.368], [-9.795, -4.088, -10.026], [-5.801, -4.092, -10.074], [-7.796, -5.518, -10.061], [-7.779, 5.531, -9.894], [-4.006, 0.104, -9.858], [-1.934, 1.326, -9.692], [-1.928, -4.213, -9.747], [-5.953, 1.467, -9.549], [-3.913, -5.514, -9.564], [-7.829, 0.013, -9.367], [-9.797, -2.85, -7.891], [-7.791, -6.822, -7.94], [-5.853, -2.841, -7.938], [-3.95, -1.382, -7.937], [-7.822, 4.197, -7.875], [-1.948, -2.72, -7.879], [-5.89, -8.302, -7.807], [-5.839, 2.904, -7.723], [-3.896, -6.997, -7.73], [-7.831, -1.534, -7.649], [-3.925, -0.022, -5.916], [-7.813, -5.534, -5.902], [-0.014, 0.013, -5.891], [-3.89, -5.541, -5.846], [-7.827, 0.014, -5.837], [-5.847, -4.163, -5.909], [-5.854, 1.397, -5.86], [-1.947, -4.131, -5.906], [-1.982, 1.386, -5.868], [-9.8, -4.183, -5.891], [-5.881, -8.317, -3.921], [-5.881, -2.772, -3.921], [-9.802, -2.772, -3.921], [-1.96, -2.772, -3.921], [-5.881, 2.772, -3.921], [-3.921, -1.386, -3.921], [-7.841, -6.931, -3.921], [-7.841, 4.158, -3.921], [-3.921, -6.931, -3.921], [-7.841, -1.386, -3.921], [-3.921, -5.545, -1.96], [-3.921, 0.0, -1.96], [-7.841, 0.0, -1.96], [-11.762, -5.545, -1.96], [-7.841, -5.545, -1.96], [-1.96, 1.386, -1.96], [-5.881, -4.158, -1.96], [-9.802, -4.158, -1.96], [-1.96, -4.158, -1.96], [-5.881, 1.386, -1.96], [-1.96, -2.772, 0.0], [-5.881, -8.317, 0.0], [-5.881, 2.772, 0.0], [-9.802, -2.772, 0.0], [-5.881, -2.772, 0.0], [-3.921, -6.931, 0.0], [-3.921, -1.386, 0.0], [-7.841, -1.386, 0.0], [-7.841, 4.158, 0.0], [-7.841, -6.931, 0.0], [-11.762, -5.545, 1.96], [-3.921, -5.545, 1.96], [-7.841, -5.545, 1.96], [-7.841, 0.0, 1.96], [-3.921, 0.0, 1.96], [-1.96, -4.158, 1.96], [-1.96, 1.386, 1.96], [-5.881, 1.386, 1.96], [-9.802, -4.158, 1.96], [-5.881, -4.158, 1.96], [-9.802, -2.772, 3.921], [-1.96, -2.772, 3.921], [-5.881, -2.772, 3.921], [-5.881, 2.772, 3.921], [-5.881, -8.317, 3.921], [-7.841, 4.158, 3.921], [-3.921, -6.931, 3.921], [-7.841, -6.931, 3.921], [-7.841, -1.386, 3.921], [-3.921, -1.386, 3.921], [-7.892, -0.031, 5.923], [0.009, 0.024, 5.859], [-3.945, 0.016, 5.898], [-7.85, -5.525, 5.848], [-3.934, -5.562, 5.884], [-9.801, -4.129, 5.932], [-1.991, -4.165, 5.842], [-5.879, -4.147, 5.874], [-5.934, 1.354, 5.864], [-1.969, 1.377, 5.897], [-7.876, -7.033, 7.688], [-1.99, -2.665, 7.698], [-3.938, -6.989, 7.822], [-5.898, -2.684, 7.788], [-7.849, 4.188, 7.8], [-5.928, 2.751, 7.794], [-7.905, -1.402, 7.943], [-5.896, -8.351, 7.888], [-3.937, -1.297, 7.922], [-9.832, -2.85, 8.014], [-2.023, -4.174, 9.476], [-5.988, -4.237, 9.545], [-7.912, -5.64, 9.559], [-3.974, -5.575, 9.726], [-7.866, 0.096, 9.853], [-5.892, 1.467, 9.812], [-0.063, -0.042, 9.804], [-3.903, 0.086, 9.955], [-5.86, -9.609, 9.99], [-9.832, -4.259, 10.067], [-2.747, -6.666, 11.505], [-7.426, -6.698, 11.611], [-2.226, -3.284, 11.614], [-6.689, -3.546, 11.693], [-7.92, 4.208, 11.825], [-6.149, 2.499, 12.0], [-7.768, -0.299, 12.284], [-3.888, -0.75, 12.283], [-5.76, -8.567, 12.322], [-4.433, -3.229, 12.485], [-5.092, -5.862, 12.459], [-9.992, -4.106, 12.697], [-2.732, -4.853, 13.476], [-3.714, -7.763, 13.561], [-7.578, -4.92, 13.54], [-6.464, -2.078, 13.589], [-4.493, -10.464, 13.607], [-1.741, -2.011, 13.615], [-8.473, -7.746, 13.606], [-5.632, 0.634, 13.666], [-9.821, -5.786, 14.824], [-8.947, -2.96, 14.857], [-5.998, -8.526, 14.882], [-3.051, -0.203, 14.87], [-8.013, -0.172, 14.889], [-7.011, 2.573, 14.907], [-9.103, 1.737, 14.807], [-10.072, -1.062, 14.828], [-5.031, -5.723, 14.943], [-4.058, -2.99, 14.947], [-4.144, 1.692, 14.901], [-6.16, -3.83, 14.888], [-8.023, 4.476, 14.904], [-7.088, -6.601, 14.91], [-10.985, -3.87, 14.956], [-5.095, -1.072, 14.983], [-3.651, -7.67, 16.251], [-6.619, -2.139, 16.274], [-2.656, -4.919, 16.23], [-4.678, -10.461, 16.264], [-5.665, 0.646, 16.291], [-7.562, -4.904, 16.259], [-1.704, -2.159, 16.277], [-8.569, -7.682, 16.306], [-4.093, -1.386, 17.165], [-5.066, -4.178, 17.179], [-7.994, 1.361, 17.154], [-6.047, -6.963, 17.15], [-8.979, -1.404, 17.155], [-3.119, 1.353, 17.144], [-9.969, -4.195, 17.119], [-7.026, 4.134, 17.147], [-8.486, 3.062, 18.535], [-9.469, 0.286, 18.54], [-4.571, 0.29, 18.546], [-10.44, -2.496, 18.51], [-5.558, -2.477, 18.527], [-11.427, -5.256, 18.523], [-6.53, -5.265, 18.532], [-7.503, -8.034, 18.53], [-6.639, -0.587, 18.55], [-7.617, -3.37, 18.542], [-2.716, -3.359, 18.52], [-8.598, -6.141, 18.536], [-3.685, -6.145, 18.53], [-5.658, 2.187, 18.553], [-4.671, -8.907, 18.524], [-1.733, -0.589, 18.531], [-4.092, -1.413, 19.871], [-5.067, -4.179, 19.865], [-8.009, 1.372, 19.886], [-6.047, -6.96, 19.865], [-8.989, -1.413, 19.877], [-3.104, 1.366, 19.867], [-9.968, -4.184, 19.859], [-7.032, 4.138, 19.877], [-1.724, -2.139, 20.802], [-2.695, -4.908, 20.8], [-5.638, 0.651, 20.838], [-3.678, -7.691, 20.81], [-6.621, -2.142, 20.832], [-4.65, -10.435, 20.813], [-7.59, -4.906, 20.829], [-8.575, -7.676, 20.847], [-5.184, -1.044, 22.189], [-6.171, -3.826, 22.188], [-9.097, 1.717, 22.169], [-7.159, -6.589, 22.203], [-10.082, -1.068, 22.16], [-4.222, 1.73, 22.218], [-11.067, -3.823, 22.191], [-8.114, 4.504, 22.144], [-7.02, 2.604, 22.161], [-8.005, -0.18, 22.151], [-3.106, -0.16, 22.127], [-8.98, -2.958, 22.138], [-4.086, -2.952, 22.134], [-9.957, -5.719, 22.139], [-5.066, -5.727, 22.129], [-6.055, -8.484, 22.14], [-1.767, -2.105, 23.504], [-2.744, -4.917, 23.507], [-5.69, 0.644, 23.565], [-3.735, -7.668, 23.541], [-6.651, -2.124, 23.559], [-4.728, -10.434, 23.526], [-7.653, -4.895, 23.579], [-8.629, -7.652, 23.587]]}}], "run_times": ["structure search with the learned potential PET-MAD, 3 runs (210 to 261 atoms): 657 to 1,701 s each on 16 vCPUs (AMD EPYC, Intel Xeon).", "r²SCAN relaxation in our DFT code (210 atoms): 600 s on 16 vCPUs (AMD EPYC).", "r²SCAN single point in our DFT code (210 atoms): 228 s on 60 vCPUs (AMD EPYC).", "r²SCAN relaxation in our DFT code (261 atoms): 570 s on 60 vCPUs (AMD EPYC).", "r²SCAN single point in our DFT code (261 atoms): 189 s on 60 vCPUs (AMD EPYC)."]}